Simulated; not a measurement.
{"formula": "Ba6AgAu2", "space_group": "Pnnm", "property": "Mössbauer parameters", "of": {"nucleus": "197Au"}, "method": {"name": "r²SCAN", "program": "dft", "known_error": "Those of linear gold(I) were 11 to 38% too small, and those of square-planar gold(III) up to 1.9 mm/s off, most of all where the measured one is near zero."}, "notes": ["Spin–orbit coupling is left out, which can move the gradients at and beside Au. In our tests it moved some heavy elements' by next to nothing, and Bi's in Bi₂Se₃ by over half.", "The line was fitted to shifts from −1.47 to +2.45 mm/s, so one outside that range may be further off."], "structure": {"cell": {"a": 7.699, "b": 8.257, "c": 14.154}, "sites": [["Ba", "4g", 0.2287, 0.3423, 0], ["Ba", "8h", 0.2474, 0.826, 0.1676], ["Ag", "2a", 0, 0, 0], ["Au", "4f", 0, 0.5, 0.1737]], "relaxed_in": "r²SCAN", "starting_structure": "a calculated one from the Alexandria database"}, "values": {"sites": {"Au": {"isomer_shift_mm_per_s": null, "quadrupole_splitting_mm_per_s": -0.23, "Vzz_1e21_V_per_m2": -2.1, "asymmetry": 0.56, "Vzz_axis": "along c"}}}, "ground_state": {"method": "r²SCAN", "program": "dft", "energy_above_hull_meV_per_atom": 19, "magnetic_order": "none", "kind_of_order_is_decided_in_this_method": false}, "notes_on_the_results": {"notes": ["The parameters are for atoms at rest. Velocities are for the γ ray of 77.3 keV. The splitting has the sign of eQVzz, for the ground level's tabulated quadrupole moment Q of +547 mb (Stone, IAEA, INDC(NDS)-0833, 2021).", "At Au the isomer shift comes out as +8.59 mm/s.", "At Au, a coarser mesh of k-points changes the quadrupole splitting by 0.02 mm/s.", "By Löwdin's projections in the DFT code, Au's d orbitals hold 9.70 electrons, and dxy + dx²−y² − (dxz + dyz)/2 − dz² is 0.00, with z along the axis of Vzz. These counts move charge from anions to cations, so they compare only between sites with like neighbours, and to about 0.03 electron. A positive imbalance makes Vzz more positive, but uneven p orbitals, which aren't counted, often outweigh it.", "The isomer shift is against a source in Pt, from the density at the nucleus by a straight line that is fitted to the measured shifts of 12 sites. It misses those by nearly a fifth of their range, so the shift isn't given as a value."]}, "run_times": {"this_property": ["r²SCAN single point with electric field gradients (18 atoms, 216 k-points): 5.9 min on 4 vCPUs (Intel Xeon).", "r²SCAN single point with electric field gradients on a coarser k-mesh as a check (18 atoms, 108 k-points): 77 s on 4 vCPUs (Intel Xeon).", "r²SCAN single point (18 atoms, 108 k-points): 54 s on 16 vCPUs (Intel Xeon).", "Together these used 43 vCPU-minutes."]}}